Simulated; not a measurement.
{"formula": "Y3GaO", "space_group": "Cmcm", "property": "plasma frequency and Fermi velocity", "method": {"name": "r²SCAN", "program": "The DFT code and BoltzTraP2 26.3.1", "known_error": "In our tests on 28 metals, its plasma frequencies missed the measured ones by 13% in the median and were mostly too high, most of all in the magnets Fe and FeSn, at 1.7 and 2.6 times the measured."}, "notes": ["BoltzTraP2 interpolated the bands from 252 irreducible k-points. The sums over the Fermi surface are at 300 K, without spin–orbit coupling. The plasma frequency is Drude's, unscreened. All electrons are taken to have one mean free path λ, which isn't calculated. Correlations that make electrons heavier are left out.", "These are the figures of the magnetic order that is given, and can change much with that order."], "caution": "The crystal's structure or ground state is in some doubt; see the notes after the results.", "structure": {"cell": {"a": 3.669, "b": 12.217, "c": 9.404}, "sites": [["Y", "4c", 0, 0.0533, 0.25], ["Y", "8f", 0, 0.3714, 0.0498], ["Ga", "4c", 0, 0.7472, 0.25], ["O", "4a", 0, 0, 0]], "relaxed_in": "r²SCAN", "starting_structure": "a calculated one from the Alexandria database"}, "values": {"plasma_frequency_eV": 2.78, "rms_fermi_velocity_1e5_m_per_s": 3.54, "resistivity_times_mean_free_path_1e-16_ohm_m2": 24.8, "lowest_plasma_frequency_eV": 0.72, "highest_plasma_frequency_eV": 4.38, "resistivity_times_mean_free_path_along_best_axis_1e-16_ohm_m2": 10.6, "resistivity_times_mean_free_path_along_worst_axis_1e-16_ohm_m2": 279}, "ground_state": {"method": "r²SCAN", "program": "dft", "energy_above_hull_meV_per_atom": 36, "magnetic_order": "antiferromagnetic"}, "notes_on_the_results": {"notes": ["The plasma frequency is 4.38 eV along a, 1.89 along c and 0.72 along b, with a root mean square of 2.78.", "The resistivity times λ is 10.6 × 10⁻¹⁶ Ω m² along a, 42.9 along c and 279 along b, with a harmonic mean of 24.8.", "The remaining notes are on the crystal's structure and ground state.", "Only some starts reach its moments, and DFT often gives such a metal moments that the real one lacks, so this one's may not be real."]}, "run_times": {"this_property": ["r²SCAN single point with band energies, 5 runs (20 atoms, 216 k-points, spin-polarised): from 37 s (bands at 44 k-points) to 89 s (bands at 320 k-points) on 16 vCPUs (AMD EPYC), summing to 5.1 min.", "BoltzTraP2, band interpolation and Boltzmann transport, 3 runs (20 atoms, 22 bands): from 6 s (44 irreducible k-points) to 7 s (252 irreducible k-points) on 4 vCPUs (AMD EPYC), summing to 19 s.", "Together these used 83 vCPU-minutes."]}}